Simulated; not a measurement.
{"formula": "Sr5LaMg6", "space_group": "Immm", "property": "plasma frequency and Fermi velocity", "method": {"name": "r²SCAN", "program": "The DFT code and BoltzTraP2 26.3.1", "known_error": "In our tests on 28 metals, its plasma frequencies missed the measured ones by 13% in the median and were mostly too high, most of all in the magnets Fe and FeSn, at 1.7 and 2.6 times the measured."}, "notes": ["BoltzTraP2 interpolated the bands from 4232 irreducible k-points. The sums over the Fermi surface are at 300 K, without spin–orbit coupling. The plasma frequency is Drude's, unscreened. All electrons are taken to have one mean free path λ, which isn't calculated. Correlations that make electrons heavier are left out."], "structure": {"cell": {"a": 5.901, "b": 8.275, "c": 17.678}, "sites": [["Sr", "2a", 0, 0, 0], ["Sr", "4i", 0, 0, 0.3296], ["Sr", "4j", 0.5, 0, 0.1637], ["La", "2d", 0.5, 0, 0.5], ["Mg", "4h", 0, 0.2297, 0.5], ["Mg", "8l", 0, 0.2626, 0.1625]], "relaxed_in": "r²SCAN", "starting_structure": "a calculated one from the Alexandria database"}, "values": {"plasma_frequency_eV": 2.75, "rms_fermi_velocity_1e5_m_per_s": 3.27, "resistivity_times_mean_free_path_1e-16_ohm_m2": 23.5, "lowest_plasma_frequency_eV": 2.45, "highest_plasma_frequency_eV": 2.94, "resistivity_times_mean_free_path_along_best_axis_1e-16_ohm_m2": 20.9, "resistivity_times_mean_free_path_along_worst_axis_1e-16_ohm_m2": 27.4}, "ground_state": {"method": "r²SCAN", "program": "dft", "energy_above_hull_meV_per_atom": 41, "magnetic_order": "none"}, "notes_on_the_results": {"notes": ["The plasma frequency is 2.94 eV along a, 2.83 along c and 2.45 along b, with a root mean square of 2.75. On their own k-mesh, these sums have 0.97 states per eV and atom at the Fermi level.", "The resistivity times λ is 20.9 × 10⁻¹⁶ Ω m² along a, 23.0 along c and 27.4 along b, with a harmonic mean of 23.5."]}, "run_times": {"this_property": ["r²SCAN single point with band energies, 12 runs (12 atoms, 120 k-points): from 9 s (bands at 40 k-points) to 1.8 min (bands at 2,116 k-points) on 16 vCPUs (AMD EPYC), summing to 7.5 min.", "BoltzTraP2, band interpolation and Boltzmann transport, 5 runs (12 atoms): from 2 s (9 bands, 40 irreducible k-points) to 23 s (10 bands, 1,634 irreducible k-points) on 4 vCPUs (AMD EPYC), summing to 39 s.", "BoltzTraP2, band interpolation and Boltzmann transport (12 atoms, 10 bands, 4,232 irreducible k-points): 1.7 min on 32 vCPUs (AMD EPYC).", "Together these used 2.9 vCPU-hours."]}}